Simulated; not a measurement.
{"formula": "SrCa2O3", "space_group": "P-3m1", "property": "point defect", "of": {"defect": "N on O's site", "site": ["O", "1b", 0, 0, 0.5]}, "method": {"name": "r²SCAN supercell at one k-point, searched from several starting structures in PBEsol, relaxed in VASP, given its energies by single points in our DFT code, corrected for its size, and set against HSE06's band edges", "program": "VASP 6.6.1 for the supercells' structures, with our DFT code for their energies, our DFT code for the band edges and the permittivity, our DFT code for the search for higher spins, and pydefect 0.10.1 for the correction", "known_error": "Twenty-four acceptors' levels were 0.26 eV from measured ones on average, and mostly too deep; formation energies were 0.5 eV off for Schottky and Frenkel pairs, nearly all in halides, and a like calculation of neutral oxygen vacancies was 0.8 eV off. All those tests but the oxygen vacancies' had VASP's energies for the supercells, and not our DFT code's. For those energies the cells weren't relaxed again in our DFT code, which would usually change the energies only slightly. A capture's relaxation and emission peak are more sensitive to that."}, "notes": ["The remaining notes are on the crystal's structure and ground state.", "The gap in r²SCAN is typically 20 to 30% too narrow, by our tests."], "values": {"host_band_gap_eV": 5.0, "stable_charges": null, "transition_levels": [{"charges": "+3/+1", "above_valence_band_eV": null, "below_conduction_band_eV": null}, {"charges": "+1/0", "above_valence_band_eV": null, "below_conduction_band_eV": null}, {"charges": "0/-1", "above_valence_band_eV": 2.5, "below_conduction_band_eV": 2.5}], "formation_energy_with_fermi_level_at_valence_band_top_eV": {"+3": null, "+2": -0.42, "+1": null, "0": 1.22, "-1": 3.72}, "formation_energy_with_fermi_level_in_mid_gap_eV": 1.22, "growth_for_these_energies": {"favours_the_defect": "most", "chemical_potentials_from_elements_at_0_K_eV": {"N": -1.03, "O": -5.44}, "in_equilibrium_with": ["the phases into which the crystal would decompose, in its place", "N₂ gas at 1000 K and 1 bar", "solid SrO from the Materials Project", "solid Sr₂N from the Materials Project"]}, "unpaired_electrons": {"+3": null, "+1": null, "0": 1, "-1": 0}, "capture_of_a_carrier": {"charge_before": -1, "captures": "hole", "zero_phonon_line_eV": 2.5, "relaxation_energy_eV": 0.96, "mean_phonon_energy_meV": 51, "huang_rhys_factor": null, "classical_barrier_to_nonradiative_capture_eV": null, "emission_peak_if_radiative_eV": 1.54, "emission_width_at_300_K_eV": 0.6}}, "structure": {"cell": {"a": 3.474, "c": 8.536}, "sites": [["Sr", "1a", 0, 0, 0], ["Ca", "2d", "1/3", "2/3", 0.3401], ["O", "1b", 0, 0, 0.5], ["O", "2d", "1/3", "2/3", 0.8198]], "relaxed_in": "r²SCAN", "starting_structure": "a calculated one from the Open Quantum Materials Database"}, "ground_state": {"method": "r²SCAN", "program": "our DFT code", "energy_above_hull_meV_per_atom": 25, "magnetic_order": "none"}, "notes_on_the_results": {"notes": ["Charges from +3 to −1 were calculated, in a supercell of 54 atoms whose images lie 10.4 Å apart. There, at one mean-value k-point, away from Γ, VASP relaxed 20 defect structures with PBEsol, and then, with r²SCAN, the best at each charge that the defect held. A relaxation stops, often at its first step in the second functional, once it is predicted to gain under 4 meV more in the first or 8 meV in the second, and that gain is counted. One that runs out of steps may have up to 50 meV left. The size correction (after Kumagai and Oba) uses a static permittivity of 15.2 to 15.3 by axis. Of two sites it is on the one that is lowest at a charge of −1, by 0.04 eV in PBEsol. Its other charges were started only there, and on another site its levels may differ.", "Aligned by the mean electrostatic potential, HSE06's valence-band top lies 0.73 eV below r²SCAN's, and its conduction-band bottom 0.35 eV above r²SCAN's, whose gap is 3.92 eV with the supercell's settings. Unless it is said below, a deep level stays put while those edges move, so its depth changes by that edge's shift.", "The formation energies and levels are from single points in our DFT code with r²SCAN, at the same k-point, on the structures that VASP relaxed: the perfect cell's and the defect's at charges of +3, +2, +1, 0 and −1. The elements' energies are our DFT code's too, as the chemical potentials are. The structures, the spins, the orbitals that decide which states count and the relaxation that follows a capture are VASP's. So are r²SCAN's own gap and band edges above, and the energy by which the perfect crystal traps a carrier, which therefore compares only roughly with the energies here.", "At a charge of −1, it has 6 Ca at 2.38 Å, where O had 6 Ca at 2.43 Å. At a charge of 0, with one unpaired electron and 84% of the atoms' spin on one N, it has 6 Ca at 2.46 Å, where O had 6 Ca at 2.43 Å. At a charge of +1, with two unpaired electrons and 76% of the atoms' spin on one N, it has 6 Ca at 2.54 Å, where O had 6 Ca at 2.43 Å. At a charge of +3, with two unpaired electrons and 61% of the atoms' spin on one N, it has 1 O at 1.29 Å and 2 Ca at 2.25 Å, where O had 6 Ca at 2.43 Å (of which 4 Ca are now 2.88 to 3.85 Å away), and lies 1.5 Å off the site.", "These energies put the crystal 25 meV per atom above its competing phases of other formulas, which is within the functional's error, so it is taken as level with them, which narrows the chemical potentials' range or fixes them.", "Where a closed shell's last filled and first empty orbitals lay close in energy and were at least partly localised, our DFT code relaxed it in r²SCAN both without spin and as a triplet. For the charge of +3, where they lay 0.33 eV apart, the triplet was then relaxed in VASP too, and there it lies 0.69 eV lower than the closed shell, and so takes its place. No state with opposed spins and no net moment was sought.", "At a charge of −1 the defect can capture a hole from the valence-band top, which frees 2.50 eV. The atoms then move, by 1.4 amu^½ Å in mass-weighted distance, and give 0.96 eV to phonons, so the emission peaks at 1.54 eV. Of that relaxation, 0.48 eV is the correction for the cell's size, mostly for the ions' polarisation beyond it. The motion and its forces are only those within the cell. By the forces that set off that motion, the phonons' mean energy is 51 meV. That makes the band 0.52 eV wide at half its height in the cold, and 0.60 eV at 300 K. The classical barrier to capture and the Huang–Rhys factor are too sensitive to the small forces that were left on the initial structure to be given. Any error in HSE06's gap passes into these energies. Stiff modes rule the phonons' mean energy, so a Huang–Rhys factor made from it would be a lower bound. The hole is taken from its band's edge, though by this method it first traps itself in this crystal, by perhaps 0.26 eV, which would lower the zero-phonon line by as much. In our tests in GaN, this method's emission peaks were 0.15 to 0.9 eV too low.", "N₂ and O₂ are taken as no richer than at 1000 K and 1 bar, and all else is at 0 K. With the Fermi level near enough to the valence-band top, or less than 1.28 eV below the conduction-band bottom, its energy is below zero, so it would form until it had pushed the Fermi level back.", "Each charge's spin was chosen at a k-point that splits degenerate levels, and in PBEsol unless another came close there or a triplet was run as above, so a higher one may be the true one. Only the nearest neighbours are listed, so longer bonds may be left out. HSE06 often makes so wide a gap too narrow, by a few tenths of an eV or, in the widest, by over 2 eV, so levels may lie further from one edge or both than is given, and one just inside the true gap may be missed. The edges' error also passes into the formation energies of charged states, and of those with a shallow or localised carrier.", "With two or more holes, this defect may have a lower structure than the search found, since the atoms around it can then bond or move in more ways than were tried. So the values that this is likeliest to change aren't given, and the others are for the structures that were found."]}, "run_times": {"this_property": ["Our DFT code, r²SCAN single point (6 atoms, 144 k-points): 4 s on 4 vCPUs (AMD EPYC).", "Our DFT code, HSE06 single point with band energies (6 atoms, 81 k-points, bands at 1 k-point): 15 s on 16 vCPUs (AMD EPYC).", "Our DFT code, r²SCAN single point with band energies (6 atoms, 243 k-points, bands at 4 k-points): 5 s on 4 vCPUs (AMD EPYC).", "Our DFT code, r²SCAN DFPT Γ-point phonons, permittivity and Born charges with their ground state (6 atoms, 144 k-points, further k-points of its own for the field's response): 31 s on 4 vCPUs (AMD EPYC).", "pydefect, finite-size charge corrections, 25 runs: 1 to 3 s each on 4 vCPUs (AMD EPYC), summing to 52 s.", "Our DFT code, r²SCAN relaxation of a supercell's atoms, to compare its spins, 2 runs (54 atoms, 1 k-point): 35 s (2 steps) and 2.9 min (spin-polarised, 3 steps) on 4 vCPUs (Intel Xeon).", "Our DFT code, r²SCAN single point, 6 runs (54 atoms, 1 k-point): from 25 s to 2.0 min (both of those: spin-polarised, charged cell) on 4 vCPUs (Intel Xeon), summing to 5.6 min.", "Its runs, timed or not, include those on the perfect crystal, and any on an element, but not those behind its hull of competing phases."]}}